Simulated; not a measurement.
{"formula": "Na2Au2UTe4", "space_group": "C2/m", "property": "Bader charges", "method": {"name": "r²SCAN+rVV10, with Bader's analysis of the density", "program": "our DFT code", "known_error": "In our tests on over 100 crystals, our DFT code's and VASP's mean charges of an element differed by 0.01 e in the median, and by about 0.3 e at most, in perchlorates, where our DFT code's match a calculation with all the electrons."}, "notes": ["Sites are numbered by element in the order of the structure's list, and are given only where an element's atoms differ by 0.05 e or more.", "A Bader charge is not an oxidation state: in a salt it's usually smaller, and in an alloy it also counts how the atoms share the space.", "Our own script averages the atoms' charges, and gives any maximum of the density on a bond between two like atoms of a non-metal or metalloid to those atoms.", "The values leave out spin–orbit coupling.", "The remaining notes are on the crystal's structure and ground state.", "A partly filled 5f shell has several states in r²SCAN, and a calculation can end in one that is up to 0.1 eV per atom above the lowest, with another gap and another ranking of the magnetic orders.", "The ground state's moments on uranium are the spins alone, without the orbital moments that spin–orbit coupling brings. The real moments on uranium, and their order, may be quite different, or they may vanish.", "Spin–orbit coupling, which is left out, splits the 5f bands of uranium, and may change the band gap markedly.", "Without spin–orbit coupling, a narrow gap in r²SCAN+rVV10 of a compound of Sb, Te, Hg or Tl can be too wide as well as too narrow.", "r²SCAN+rVV10 can choose the wrong magnetic order, or give one to a crystal that really has none."], "structure": {"cell": {"a": 15.673, "b": 4.345, "c": 8.185, "beta": 116.12}, "sites": [["Na", "4i", 0.1247, 0, 0.6098], ["Au", "4i", 0.3175, 0, 0.0041], ["U", "2a", 0, 0, 0], ["Te", "4i", 0.2142, 0, 0.2358], ["Te", "4i", 0.4975, 0, 0.7305]], "relaxed_in": "r²SCAN+rVV10", "starting_structure": "a calculated one from the Alexandria database"}, "values": {"mean_charges_e": {"Na": 0.86, "Au": -0.34, "U": 1.75, "Te": -0.7}, "charges_of_unlike_sites_e": {"Te1": -0.51, "Te2": -0.89}, "mean_basin_volumes_Å3": {"Na": 10.2, "Au": 24.4, "U": 21.9, "Te": 39.8}}, "ground_state": {"method": "r²SCAN+rVV10", "program": "our DFT code", "energy_above_hull_meV_per_atom": 42, "magnetic_order": "antiferromagnetic", "kind_of_order_is_decided_in_this_method": false}, "notes_on_the_results": {"notes": ["The remaining notes are on the crystal's structure and ground state.", "Against the structure on which the magnetic orders were first compared, the lowest one's relaxation shifts atoms by up to 0.05 Å."]}, "run_times": {"this_property": ["Our DFT code, r²SCAN+rVV10 single point with Bader charges (18 atoms, 108 k-points, spin-polarised): 1.9 min on 16 vCPUs (Intel Xeon)."]}}